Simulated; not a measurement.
{"film": "Mo", "face": "Mo(111)", "precursor": "Mo(CO)6", "co_reactants": ["O2", "H2"], "about": "A calculated cycle of thermal atomic layer deposition (ALD), in growth on one face of the film itself, so it says nothing of nucleation on another material. Its values are calculated, and use a measurement only where they say so. The precursor and the process may never have been tried, and volatility wasn't calculated. * marks an adsorbed species, (g) a gas and (s) a solid. Formulas show which atoms are joined, and no multiple bonds.", "caveat": "In rev-vdW-DF2's tests of this slab with Cl, CO and an adatom, a finer k-mesh than the energies' moved an energy of adsorption by up to 0.03 eV (1.5%), a wider cell (where the site was the same) by 0.010 eV (0.6%), and more held layers by 0.06 eV (3.7%), where the percentages are of those energies' mean size.", "series": ["Thermal ALD on Mo(111) with O2 and then H2, in which the metal's precursor changes", "Thermal ALD on Mo(111) from Mo(CO)6, in which the co-reactant changes", "Thermal ALD from Mo(CO)6 and O2 and then H2, in which the film or its face changes"], "conditions": "Mo(CO)6 at 10 Pa for 2 s, then O2 at 100 Pa for 10 s, then H2 at 100 Pa for 10 s, each followed by 5 s in vacuum.", "method": {"slab": "The slab was cut from the crystal at rev-vdW-DF2's lattice (a = 3.149 Å), and is 9.7 Å thick, with its lowest 50% of atoms held. In rev-vdW-DF2 its surface energy is 8% above that of the lowest face that was tried, (110).", "dft": "Plane-wave PAW DFT in our DFT code. Each adsorbed fragment and each step was calculated alone on a slab about 11 to 14 Å wide. Learned potentials proposed poses and paths, and rev-vdW-DF2 gave the structures and the adsorbates' harmonic vibrations. r²SCAN+rVV10, optB88-vdW and RPBE are single points on those. optB88-vdW is close kin to rev-vdW-DF2, so their agreement shows little. RPBE has no dispersion, and can leave a molecule unbound on those structures, which acts as a false barrier to its landing, so its kinetics means little for bulky precursors.", "network": "The steps were listed by rule: the loss of each ligand, the scissions of small fragments, chosen transfers of H and of ligands, and the ways to volatile products. A step outside that list may be faster. A metal complex or silane that any of our cycles doses is taken only in the pose in which it lands, even where a step makes it on the face. Some have a form that is lower by 0.2 to about 2 eV, so such a step can be far too slow. No step here joins C* to C2*, which can matter. ", "rates": "Harmonic transition-state theory, on the adsorbates' own modes less a saddle's lowest, with those under 50 cm⁻¹ raised to that, and ideal gases with their full entropy. There's no tunnelling, and equivalent paths count once. Diffusion and a molecule's landing in its adsorbed state are assumed to have no barrier. An atom joins or leaves a solid, with no barrier, as a bare adatom. On a flat face a lone one usually lies well above the solid, so the last ligand may leave more easily at a real step or island. A metal atom can also do so with one of the face's O, as at a kink, and in a further run with one halogen. Either can give etching, which may or may not be real. Where DFT's layers of a compound film's own elements, or of Al or Zn, gather into islands, atoms also pass straight between those and the solids, which can speed etching as well as growth, though a step's values are a lone adatom's. Other atoms first have to leave theirs.", "simulation": "Our own mean-field rate equations, with 15 sites a nm² and nothing fitted to measurements, ran from the clean face for up to 100 cycles. Residues can go on building up for thousands, so even a growth that isn't marked as still changing may later fall, or stop. By-products never return, one with a metal, Si or B but no C or H leaves no faster than its vapour pressure in that functional allows (where it isn't also a reactant, and the calculated solids and 100 Pa of O2 can make it up; RPBE's is often many powers of ten above the others', and can give false etching), and the face keeps its structure. In a cycle, residues stay on top and block the face, and a solid that their chemical potentials favour is only noted. The precursor was also run by itself, on the steps that all its cycles on this face share, and once more with its metal's carbides, nitrides, oxides and phosphides free to grow and one atomic layer of the film within reach. Any carbon of its own can also become graphite, with no barrier, in a third such run, and in no other. In those three its own O, and its N except on a nitride, are crowded as its other fragments are. No other solid has a surface of its own, so the model can miss the growth of an oxide that ends a real window. The cycles ended sooner only where they repeated exactly, or were very slow to integrate. Any others are marked as still changing if their deposit varied by over 5% plus 0.005 atoms a nm² in the last 30, unless they swing. A swing's mean can depend on the time steps. Bare foreign adatoms that are under 1e-20 a site name no solid, unless the face also holds islands of them, or bare carbon chains.", "crowding": "A fragment's binding weakens as in DFT's layers of it, or of one with the same two or more atoms other than H, and steeply beyond the densest, which a small cell can make too sharp for a large ligand. Any other, and NH3, is raised by the layer's spreading pressure times its van der Waals footprint, and if it's volatile by at most its binding. Any attraction in DFT's layers is left out, unless single atoms gather into islands. A gas with a calculated vapour pressure counts as volatile above 1e-4 Pa, a sharp switch that can itself start or stop the growth. Only this cycle's own layers lend their curves, so another cycle on this face may crowd the same fragment differently. A molecule that may lie on top of the layer takes almost no room, so one that evaporates slowly can pile up past a layer. A metal complex's saddle is raised as its reactants are, and any other by the mean of its two sides. There are no hydrogen bonds between unlike species, so NH3 and H2O are hindered too much. In 5678 of our rev-vdW-DF2 calculations of a fragment or a saddle in a layer of another, made after this rule was chosen, the mean rise was 0.52 eV, and 0.80 eV by this rule, whose mean error was 0.50 eV (77% of the rises' mean size). 40% of those layers were of O, CO, Cl or F, and 75% on pure metals. A full layer can jam, since a step's products need their whole size in it, which can give a false lack of growth. Growth can be very sensitive to those sizes: making one residue 7% smaller cut one cycle's a hundredfold, and giving fragments that differ only in H their own sizes, in place of one, moved some onsets by over 200 K, in several functionals alike. The model also assumes that H crowds only H, that bare metal atoms crowd only each other, that a co-reactant's own O, N, halogen, Si, B, Al or Zn species crowd only each other (but for O beside a halide or oxide precursor), and that all the rest crowd each other. In DFT's layers those groups do crowd each other. The assumption stands in for a real layer's defects and for reactions on top of it, so the groups' amounts can add up to more than a real face holds. One further run has a single group. Here an adsorbed metal atom with two or more O and nothing else is crowded as those O are, since by its footprint it would take the place of a layer of O. DFT's few cells of such oxides among O crowd them less than that, so their escape may be underestimated."}, "checks_against_measurements": ["This model missed our pass mark against published processes (70% of each outcome right, and temperatures within 50 K, better than guessing their median and 75% in order). So did an earlier version, whose cases guided its changes. It ran at its own doses, on flat faces, and is fitted to no case, but wasn't built blind to any. Growth counted, self-limited or not, at any temperature that the paper tried, unless one foreign solid stayed favoured. The figures are rev-vdW-DF2's. Its new cases are too few for a pass. Of 6 processes that grew the metal, it grew it in 3, but all of those are just old cases with one more dose. In 6 that grew an oxide or a nitride, it grew no metal, but nothing else either. For 7 precursors, its temperatures of decomposition were a mean 219 K from the published ones (42% of the absolute temperature; +162 K with its sign), or 120 K (23%; +40 K) if their carbon can become graphite, against 85 K for guessing their median. Many of the published ones are only upper bounds, and one is disputed. On the old cases, which are no test of the changes, it grew the metal in 19 of the 24 that did (RPBE in 4, and rev-vdW-DF2 in 2 if every adsorbate crowds every other), and wrongly in 3 of the 11 that didn't. It was off by 78 K (16%; +58 K) in 18 lowest reported temperatures of growth, against 47 K for guessing, and by 267 K (50%; +255 K) in 8 of decomposition, or 126 K (24%; +37 K) with graphite, against 86 K. Temperatures outside 50 to 650 °C count as those ends, and without graphite 9 of the 15 precursors didn't decompose below 650 °C. Most of the processes that grew the metal burn the ligands of Ru, Rh or Ir, and none confirms the model's growth from a chloride, or of a silicide or an aluminide.", "The model also missed our pass mark on published processes for Co, Cu, Ni, Pt, W and four nitrides, with no silicide or aluminide among them. They were listed beforehand, but the model was then changed after runs on closely related cycles, and a few weren't calculated. In rev-vdW-DF2 it grew the metal in 13 of 15 that did (7 if every adsorbate crowds every other, and 4 in RPBE), though two of those were only a Cu precursor's own decomposition. The count stayed at 13 until more of nitrogen's steps were added, which made it 14, but that came after these results had been seen, so the gain is no test. It grew the metal in just 2 of 12 more that had been set aside as poorer tests. It grew a conducting nitride in 2 of 10 that did, and only from 450 °C. Of 28 that gave an oxide, another nitride or nothing, it wrongly grew the conductor in 11 (4 with that crowding), and nothing in 14. With O₂ or O₃ as the only co-reactant, all 12 processes of Co, Cu, Ni and W really gave oxides, but it gave the metal in 7. It was off by a mean 122 K (23% of the absolute temperature; +89 K with its sign) in 11 lowest reported temperatures of growth, most of all on the nitrides, against 79 K for guessing their median. In 11 temperatures of decomposition, many only bounds and none on Cu or Ni, it was off by 264 K (51%; +264 K), or 135 K (26%; +84 K) with graphite, against 66 K. Those figures count as 650 °C the 2 that didn't grow below that, and the 7 that didn't decompose (1 with graphite).", "Against the tabulated enthalpies of 26 whole reactions of 12 precursors (halides, carbonyls and RuO₄), for each molecule of precursor, the mean absolute error was 1.57 eV (47% of the mean size) in rev-vdW-DF2, 1.59 (47%) in r²SCAN+rVV10, 1.94 (57%) in optB88-vdW and 1.76 (52%) in RPBE. Every one was too far uphill in every method, so the methods' spread doesn't show this error. VASP repeated three of them in all but RPBE, and was a further 0.05 to 0.36 eV uphill (2% to 13% of the error). In rev-vdW-DF2, 93 differences between them of over 0.3 eV (5.1 on average) were 15% off, and 95% had the right sign. So rev-vdW-DF2 missed our pass mark (0.5 eV and 15%). For 3 that burn two precursors' ligands, the mean absolute error was 5.53 eV (8.9% of the mean size) in rev-vdW-DF2, 4.46 (7.1%) in r²SCAN+rVV10, 5.67 (9.1%) in optB88-vdW and 4.88 (7.8%) in RPBE. So rev-vdW-DF2 missed our pass mark (the same).", "Against 15 barriers of small molecules on Ru, Rh, Ir and NiAl, derived from measurements (three are those of functionals that match molecular beams, one of them RPBE), the mean absolute error was 0.41 eV (46% of the mean size) in rev-vdW-DF2, 0.50 (55%) in r²SCAN+rVV10, 0.35 (39%) in optB88-vdW and 0.16 (18%) in RPBE. On average rev-vdW-DF2 put the 7 from the gas 0.56 eV (77%) too low, the 5 splittings on the surface 0.29 eV (31%) too low and the 3 recombinations 0.28 eV (22%) too high. In rev-vdW-DF2, 29 differences between them of over 0.2 eV (0.87 on average) were 58% off, and 86% had the right sign. So rev-vdW-DF2 missed our pass mark (0.2 eV and 25%, with differences under 50% off and 85% right in sign). RPBE met it. Trends between faces are barely tested. No measured case had a halogen, a precursor or a large ligand, or was on Mo or a silicide.", "Against 9 binding energies of H, O and small molecules on Ru, Rh and Ir, derived from measurements, the mean absolute error was 0.33 eV (29% of the mean size) in rev-vdW-DF2, 0.49 (43%) in r²SCAN+rVV10, 0.33 (29%) in optB88-vdW and 0.29 (25%) in RPBE. In rev-vdW-DF2, all of them were too strong. RPBE's error is mostly that of NH₃ and two alkanes, which it binds too weakly or not at all. In rev-vdW-DF2, 7 differences between them of over 0.2 eV (0.61 on average) were 25% off, and 100% had the right sign. So rev-vdW-DF2 missed our pass mark (0.2 eV and 25%, with differences under 50% off and 85% right in sign). Trends between faces are barely tested. No measured case had a halogen, a precursor or a large ligand, or was on Mo or a compound."], "this_network": {"fragments": 46, "steps": {"with a saddle": 85, "dropped, since a fragment of theirs falls apart by itself": 1}, "layers": 10}, "how_steps_are_given": "Each functional's list is the reaction energy and the barrier (electronic, in eV), and log10 of the rate constant per second at 200, 300 and 400 °C. All are for the bare face, and count from reactants that lie apart, so crowding changes them. A rate is the constant times each reactant's coverage, and a landing's is for one site at its dose's pressure. The bonds and the prefactor are rev-vdW-DF2's, and the prefactor goes with the electronic barrier at 300 °C. The lists of fastest steps rank only scissions, chosen transfers and desorption, and not additions or most other reverse steps, which may be faster.", "cycle": {"simulation": "rev-vdW-DF2's at 100 °C", "outcome": "self-limited growth, with solid MoO2 favoured", "its last cycle's balance for each Mo atom, to two figures, without traces but with side reactions, which an endless supply of gas can make huge": "Mo(CO)6(g) + 2.3 O2(g) → Mo(s) + 4.5 CO2(g) + 1.5 CO(g)", "route": "One closed route along that cycle's net flows, for one unit of Mo. Others run beside it, so its net reaction needn't be the balance. On balance this route takes up no H2.", "net": {"reaction": "Mo(CO)6(g) + 3 O2(g) → Mo(s) + 6 CO2(g)", "electronic energy, and free energy at 200, 300 and 400 °C with each gas at 1 bar, in eV": {"rev-vdW-DF2": [-14.09, -14.76, -14.92, -15.09], "r²SCAN+rVV10": [-14.12, -14.79, -14.96, -15.12], "optB88-vdW": [-13.81, -14.48, -14.65, -14.81], "RPBE": [-13.82, -14.49, -14.65, -14.82]}, "agreement": "The functionals agree on the sign at 300 °C, where they differ by up to 0.31 eV, or 2% of its mean size.", "by_other_methods": {"about": "Enthalpy at 298 K, partly from measurement. The gases and the solid's free atoms are in each method, in Gaussians, with rev-vdW-DF2's vibrations. The atoms condense by their elements' measured enthalpies of sublimation (CRC Handbook, 2000), and a compound forms from its elements in rev-vdW-DF2. It has no spin–orbit coupling, whose lowering of a heavy atom would put deposition further downhill. No rate or simulation uses it. Against the tabulated enthalpies of 12 reductions of gaseous halides and oxides by H₂, the mean absolute error was 0.46 eV (20% of the mean size) in ωB97M-V, 0.55 (23%) in ωB97M(2) and 0.35 (15%) in CCSD(T). So ωB97M-V missed our pass mark (0.5 eV and 15%). On the 26 reactions by which the slabs' methods were checked, the mean absolute error was 0.72 eV (21% of the mean size) in ωB97M-V, 0.85 (25%) in ωB97M(2) and 0.32 (9.4%) in CCSD(T). On the 3 that burn ligands, the mean absolute error was 1.68 eV (2.7% of the mean size) in ωB97M-V, 1.68 (2.7%) in ωB97M(2) and 0.32 (2.1%) in CCSD(T) (on the 1 that gave a value). No scored case had Rh or Ir.", "enthalpy_at_25_°C_eV": {"CCSD(T)": -14.7, "ωB97M-V": -15.16, "ωB97M(2)": -14.39}}}, "doses": [{"dose": "Mo(CO)6", "sum": "Mo(CO)6(g) + 6 O* → Mo(s) + 6 CO2(g)", "steps": [{"step": "Mo(CO)6(g) → Mo(CO)6*", "rev-vdW-DF2": [-4.41, 0.0, 3.7, 3.7, 3.6], "r²SCAN+rVV10": [-5.01, 0.0, 3.7, 3.7, 3.6], "optB88-vdW": [-4.12, 0.0, 3.7, 3.7, 3.6], "RPBE": [-1.82, 0.0, 3.7, 3.7, 3.6]}, {"step": "Mo(CO)6* → Mo(CO)5* + CO*", "rev-vdW-DF2": [-1.07, 0.09, 11.8, 11.9, 12.0], "r²SCAN+rVV10": [-1.22, 0.09, 11.7, 11.9, 12.0], "optB88-vdW": [-0.95, 0.06, 12.0, 12.2, 12.2], "RPBE": [-0.67, 0.01, 12.6, 12.6, 12.7], "bonds_at_the_saddle": "Mo–C 2.49 Å", "log10_prefactor": 12.7}, {"step": "Mo(CO)5* → Mo(CO)4* + CO*", "rev-vdW-DF2": [-0.93, 0.13, 11.1, 11.4, 11.6], "r²SCAN+rVV10": [-1.0, 0.17, 10.6, 11.0, 11.3], "optB88-vdW": [-0.92, 0.07, 11.7, 11.9, 12.0], "RPBE": [-1.14, 0.0, 13.0, 13.1, 13.1], "bonds_at_the_saddle": "Mo–C 2.75 Å", "log10_prefactor": 12.5}, {"step": "Mo(CO)4* → Mo(CO)3* + CO*", "rev-vdW-DF2": [-0.21, 0.06, 12.3, 12.4, 12.5], "r²SCAN+rVV10": [-0.11, 0.07, 12.2, 12.4, 12.5], "optB88-vdW": [-0.22, 0.05, 12.4, 12.5, 12.6], "RPBE": [-0.68, 0.01, 12.9, 12.9, 12.9], "bonds_at_the_saddle": "Mo–C 2.78 Å", "log10_prefactor": 13.0}, {"step": "Mo(CO)3* → Mo(CO)2* + CO*", "rev-vdW-DF2": [-0.11, 0.19, 9.7, 9.8, 10.0], "r²SCAN+rVV10": [-0.17, 0.01, 11.6, 11.5, 11.4], "optB88-vdW": [0.08, 0.32, 8.3, 8.7, 9.0], "RPBE": [0.66, 0.96, 1.4, 3.0, 4.2], "bonds_at_the_saddle": "Mo–C 2.60 Å", "log10_prefactor": 11.5}, {"step": "Mo(CO)2* → Mo(CO)* + CO*", "rev-vdW-DF2": [0.11, 0.39, 9.4, 10.2, 10.7], "r²SCAN+rVV10": [0.08, 0.34, 9.9, 10.6, 11.0], "optB88-vdW": [0.12, 0.36, 9.8, 10.4, 10.9], "RPBE": [0.05, 0.28, 10.5, 11.1, 11.5], "bonds_at_the_saddle": "Mo–C 3.41 Å", "log10_prefactor": 13.6}, {"step": "Mo(CO)* → Mo* + CO*", "rev-vdW-DF2": [-0.26, 0.13, 11.1, 11.3, 11.5], "r²SCAN+rVV10": [-0.15, 0.2, 10.3, 10.7, 11.0], "optB88-vdW": [-0.23, 0.13, 11.1, 11.3, 11.5], "RPBE": [-0.24, 0.17, 10.7, 11.0, 11.2], "bonds_at_the_saddle": "Mo–C 2.43 Å", "log10_prefactor": 12.5}, {"step": "CO* + O* → CO2*", "times": "6", "rev-vdW-DF2": [0.59, 1.16, 0.4, 2.6, 4.1], "r²SCAN+rVV10": [0.58, 1.12, 0.9, 2.9, 4.4], "optB88-vdW": [0.52, 1.18, 0.2, 2.4, 4.0], "RPBE": [0.25, 1.17, 0.3, 2.5, 4.0], "bonds_at_the_saddle": "O–C 1.57 Å", "log10_prefactor": 12.8}, {"step": "CO2* → CO2(g)", "times": "6", "rev-vdW-DF2": [2.0, 2.0, -4.9, -1.3, 1.3], "r²SCAN+rVV10": [2.23, 2.23, -7.4, -3.3, -0.4], "optB88-vdW": [2.03, 2.03, -5.2, -1.5, 1.1], "RPBE": [1.29, 1.29, 2.6, 5.0, 6.6], "log10_prefactor": 16.4}, {"step": "Mo* → Mo(s)", "reaction_energy_eV": {"rev-vdW-DF2": -0.21, "r²SCAN+rVV10": -0.24, "optB88-vdW": -0.19, "RPBE": -0.17}}]}, {"dose": "O2", "sum": "3 O2(g) → 6 O*", "steps": [{"step": "O2(g) → 2 O*", "times": "3", "note": "No minimum was found for O2*, whose pieces stand for it.", "rev-vdW-DF2": [-7.51, 0.0, 5.2, 5.1, 5.1], "r²SCAN+rVV10": [-7.72, 0.0, 5.2, 5.1, 5.1], "optB88-vdW": [-7.55, 0.0, 5.2, 5.1, 5.1], "RPBE": [-6.36, 0.0, 5.2, 5.1, 5.1]}]}]}, "competing_reactions": {"fastest_steps_of_each_reactant_and_ligand": {"Mo(CO)6*": [{"step": "Mo(CO)6* → Mo(CO)5* + CO*", "values": "as above"}, {"step": "Mo(CO)6* + O* → Mo(CO)5* + CO2*", "rev-vdW-DF2": [-0.49, 1.35, -0.6, 1.9, 3.7], "r²SCAN+rVV10": [-0.64, 1.34, -0.5, 2.0, 3.8], "optB88-vdW": [-0.43, 1.34, -0.5, 2.0, 3.8], "RPBE": [-0.42, 1.26, 0.3, 2.7, 4.3], "bonds_at_the_saddle": "Mo–C 3.15 Å, C–O 1.60 Å", "log10_prefactor": 13.8}, {"step": "Mo(CO)6* → Mo(CO)6(g)", "rev-vdW-DF2": [4.41, 4.41, -27.4, -19.1, -13.3], "r²SCAN+rVV10": [5.01, 5.01, -33.8, -24.4, -17.8], "optB88-vdW": [4.12, 4.12, -24.3, -16.6, -11.2], "RPBE": [1.82, 1.82, 0.2, 3.7, 6.1], "log10_prefactor": 19.7}], "H2*": [{"step": "H2* → H2(g)", "rev-vdW-DF2": [0.22, 0.22, 12.4, 12.7, 12.9], "r²SCAN+rVV10": [0.3, 0.3, 11.6, 12.0, 12.3], "optB88-vdW": [0.19, 0.19, 12.8, 13.0, 13.1], "RPBE": [0.03, 0.03, 13.0, 13.1, 13.1], "log10_prefactor": 14.7}, {"step": "H2* → 2 H*", "rev-vdW-DF2": [-0.9, 0.1, 12.6, 12.6, 12.7], "r²SCAN+rVV10": [-1.05, 0.07, 12.9, 12.9, 12.9], "optB88-vdW": [-0.91, 0.12, 12.4, 12.5, 12.5], "RPBE": [-0.9, 0.1, 12.6, 12.6, 12.7], "bonds_at_the_saddle": "H–H 1.21 Å", "log10_prefactor": 13.5}], "CO*": [{"step": "CO* → C* + O*", "rev-vdW-DF2": [-0.9, 0.64, 6.4, 7.5, 8.3], "r²SCAN+rVV10": [-0.99, 0.66, 6.3, 7.4, 8.2], "optB88-vdW": [-0.9, 0.64, 6.4, 7.5, 8.3], "RPBE": [-0.62, 0.81, 4.6, 6.0, 7.0], "bonds_at_the_saddle": "C–O 1.76 Å", "log10_prefactor": 13.2}, {"step": "CO* → CO(g)", "rev-vdW-DF2": [2.03, 2.03, -5.0, -1.3, 1.3], "r²SCAN+rVV10": [2.18, 2.18, -6.6, -2.6, 0.1], "optB88-vdW": [1.92, 1.92, -3.8, -0.3, 2.1], "RPBE": [1.42, 1.42, 1.5, 4.0, 5.8], "log10_prefactor": 16.6}]}, "the_precursor_alone": {"about": "One dose and purge of the precursor on the clean face at 400 °C, in rev-vdW-DF2's simulation.", "gases_given_off_less_taken_up_per_nm2": {"CO(g)": 3200, "Mo(CO)6(g)": -540, "CO2(g)": 0.78}, "left_on_each_nm2": {"O*": 4.8, "C2*": 2.8, "Mo*": 0.97}, "one_of_its_routes": "Mo(CO)6(g) → Mo(s) + 6 CO(g)", "steps": [{"step": "Mo(CO)6(g) → Mo(CO)6*", "values": "as above"}, {"step": "Mo(CO)6* → Mo(CO)5* + CO*", "values": "as above"}, {"step": "Mo(CO)5* → Mo(CO)4* + CO*", "values": "as above"}, {"step": "Mo(CO)4* → Mo(CO)3* + CO*", "values": "as above"}, {"step": "Mo(CO)3* → Mo(CO)2* + CO*", "values": "as above"}, {"step": "Mo(CO)2* → Mo(CO)* + CO*", "values": "as above"}, {"step": "Mo(CO)* → Mo* + CO*", "values": "as above"}, {"step": "CO* → CO(g)", "times": "6", "values": "as above"}, {"step": "Mo* → Mo(s)", "values": "as above"}]}, "by_thermodynamics": {"about": "Each reactant's most favourable overall reaction by itself or with the film, whatever its rate, among the calculated solids and this network's gases, by rev-vdW-DF2's free energy at 300 °C.", "Mo(CO)6": {"reaction": "14 Mo(s) + Mo(CO)6(g) → 6 Mo2C(s) + 3 MoO2(s)", "electronic energy, and free energy at 200, 300 and 400 °C with each gas at 1 bar, in eV": {"rev-vdW-DF2": [-12.88, -11.18, -10.78, -10.4], "r²SCAN+rVV10": [-13.41, -11.72, -11.31, -10.93], "optB88-vdW": [-13.02, -11.33, -10.93, -10.54], "RPBE": [-7.84, -6.15, -5.75, -5.36]}, "agreement": "The functionals agree on the sign at 300 °C, where they differ by up to 5.56 eV, or 57% of its mean size."}, "O2": {"reaction": "Mo(s) + O2(g) → MoO2(s)", "electronic energy, and free energy at 200, 300 and 400 °C with each gas at 1 bar, in eV": {"rev-vdW-DF2": [-6.27, -5.32, -5.13, -4.94], "r²SCAN+rVV10": [-6.48, -5.53, -5.34, -5.15], "optB88-vdW": [-6.56, -5.61, -5.42, -5.23], "RPBE": [-5.19, -4.23, -4.04, -3.86]}, "agreement": "The functionals agree on the sign at 300 °C, where they differ by up to 1.38 eV, or 28% of its mean size."}, "H2": "none"}, "decomposition_in_the_gas": {"method": "Single points in Gaussian bases in our DFT code, on PBE0-D3(BJ) structures, for the single steps that a search with the learned potential OrbMol-v2 found likeliest. Saddles have transition-state theory's rates, and bonds that break without one a ceiling, from rejoining at every collision. The rates are for 10 Pa of the vapour in 100 Pa of N2, and are forward ones alone, so less is lost where the products rejoin. Surfaces, chains and routes of several steps aren't counted, and can be far faster. Against 5 measured rates of silanes' and aluminium alkyls' eliminations at high pressure, the rates were off by a mean factor of 18.1 in ωB97M-V, 19.8 in PBE0-D3(BJ) and 86.0 in r²SCAN-D4. As free-energy barriers, in ωB97M-V, 8 differences between them of over 0.2 eV (0.68 on average) were 29% off, and 100% had the right sign. So ωB97M-V missed our pass mark (tenfold, with differences under 50% off and 85% right in sign). No transition metal's rate was checked, nor the slowing at low pressure. These rates aren't in the simulation.", "Mo(CO)6": {"fastest_at_400_°C": "Mo(CO)6 → Mo(CO)5 + CO", "log10 of a ceiling on the calculated channels' forward rate per second at 200, 300 and 400 °C": {"ωB97M-V": [1.6, 4.4, 5.6], "PBE0-D3(BJ)": [0.0, 3.2, 5.1], "r²SCAN-D4": [0.0, 3.2, 5.1], "ωB97M(2)": [0.3, 3.5, 5.2], "CCSD(T)": [1.2, 4.1, 5.5]}}, "O2": {"fastest_at_400_°C": "O2 → 2 O", "log10 of a ceiling on the calculated channels' forward rate per second at 200, 300 and 400 °C": {"ωB97M-V": [-48.3, -38.7, -32.0], "PBE0-D3(BJ)": [-49.1, -39.4, -32.5], "r²SCAN-D4": [-51.4, -41.2, -34.1], "ωB97M(2)": [-47.9, -38.4, -31.7], "CCSD(T)": [-45.8, -36.6, -30.2]}}, "H2": {"fastest_at_400_°C": "H2 → 2 H", "log10 of a ceiling on the calculated channels' forward rate per second at 200, 300 and 400 °C": {"ωB97M-V": [-39.8, -31.6, -25.8], "PBE0-D3(BJ)": [-38.0, -30.1, -24.5], "r²SCAN-D4": [-39.4, -31.3, -25.6], "ωB97M(2)": [-39.8, -31.6, -25.8], "CCSD(T)": [-40.2, -31.9, -26.1]}}}}, "simulated_growth": {"about": "Simulated every 25 °C. Growth is the metal's atoms a nm² in the last cycle, and counts from 0.15. It's unlimited, as in chemical vapour deposition, if it's over 30 or if a dose of the precursor by itself still deposits over a quarter as much after 200 to 1,900 s of it, on the shared steps, which lack any traps or routes that this cycle's add. That deposit may then still be changing, by tenfold or more. What one reactant deposits otherwise is named at about that share, and etching is a net loss of the metal. Such rates assume an endless supply of gas. Self-limited growth needn't be saturated, since the cycle may clear the residues that stop a reactant by itself. A window is where growth is self-limited, the metal's share of the deposit is within 9 at.% of the film's, the precursor doesn't go on depositing with its residues, and no foreign solid is named. One is named only if it's favoured at the end of every dose (in unlimited growth, of the precursor's), among the elements and the incomplete set of compounds, nearly all binary, that were calculated. The face also has to hold over one atom a nm² of each of its foreign elements, even if only in whole ligands, so a solid may be favoured within a window too. Of several, the one that gains most for each of its atoms is named, though another may be more stable. Where the cycles swing, and no solid passes that test in all of them, one that passes it in over half of them is named. Wherever growth passed those tests as self-limited, up to five cycles were also run with the precursor's dose 100 times as long, and likewise with that of any co-reactant with Al or Zn. The precursor's part of a deposit is its metal, and that co-reactant's is all the rest. Unless that part was then under 4.5 atoms a nm², or under 7.5 times the usual growth, whole runs followed with the dose 10 and 100 times as long, and one that swings gives its mean. A rise from one length to the next is steep if each usual dose's length adds over 0.15 atoms a nm², and over a quarter of the usual growth. Growth doesn't count as self-limited where that part passes 45 atoms a nm² (80 for the precursor on a metal, with a co-reactant of Si or B, or with one of Al or Zn where the precursor alone deposits under 0.15) with or after a steep rise, even if it then levels off. Where the hundredfold dose gave under 45, but over 13.5 and over 22.5 times the usual growth, a dose 1,000 times as long was run too, which counts only if its own rise is steep. All those runs start from the clean face, which a longer dose can poison sooner, so a rise can be missed. The amounts are given up to 400 °C, and not for the further runs. All four functionals put every checked deposition from a halide, a carbonyl or RuO4 too far uphill, by about half of its enthalpy's mean size, so a lack of growth, or etching, may be false even where they agree.", "doubt": "At 175 to 200 °C in RPBE the deposit rises in step with the precursor's dose, though the precursor alone deposits almost nothing. That run has only the shared steps, and may crowd the precursor's own O, N or Si differently, so either result may be false. The precursor's carbon has no sink in the model's main runs, so any that stays shuts the face, and limits the growth by assumption. A lack of deposition by the precursor alone, or a window's upper end, is therefore no sign that it's stable. In the other limit, if its carbon can also become graphite with no barrier, which may be too easy, the precursor alone first goes on depositing at 100 °C in rev-vdW-DF2. Only bare C atoms and chains become graphite, so any other fragments can jam the face, and delay that by over 100 K. In r²SCAN+rVV10 the equations couldn't be integrated at some temperatures up to 400 °C, which count as giving no growth. MoO3 leaves as fast as its vapour pressure in the model allows at 625 to 650 °C in rev-vdW-DF2; 300 to 375 °C in RPBE. That rate is an upper bound, and the pressure can be several powers of ten off, so any etching, onset or end of growth there is unsure. Near or below the simulated amounts of O*, DFT's layers rebuild the face or react, so their saturation is unsure, and a real face may go on reacting.", "rev-vdW-DF2": {"outcomes": {"50 to 100 °C": "self-limited growth, with solid MoO2 favoured", "125 to 150 °C": "growth, with solid MoO2 favoured; the deposit rises steeply with a longer dose of Mo(CO)6, to several layers; the precursor by itself deposits more if its residues can form Mo2C", "175 °C": "unlimited growth, with solid MoO2 favoured; the precursor by itself deposits more if its residues can form Mo2C", "200 to 625 °C": "unlimited growth, with solid MoC favoured; the precursor by itself deposits more if its residues can form Mo2C", "650 °C": "unlimited growth, with solid MoC favoured"}, "°C": [100, 150, 200, 250, 300, 350, 400], "Mo in a cycle": [3.2, 14, 330, 5000, 12000, 800, 490], "Mo from the precursor alone, with no sink for its carbon": [0.16, 2.2, 3.1, 27, 50, 29, 18], "the same if its residues can form solids": [0.72, 13, 310, 3900, 35000, 130000, 110000], "Mo from the precursor alone, if its residues can form solids, and its carbon graphite, with no barrier": [0.73, 14, 320, 4600, 42000, 130000, 110000], "atoms a nm² in a cycle with longer doses of Mo(CO)6": {"125 °C": {"times as long": [1, 10, 100], "Mo": [4.4, 17, 140]}, "150 °C": {"times as long": [1, 10, 100], "Mo": [14, 110, 1100]}}, "C left in broken ligands by its first dose": [3.2, 5.4, 5.5, 6.4, 6.5, 5.7, 5.6]}, "r²SCAN+rVV10": {"outcomes": {"50 to 100 °C": "self-limited growth, with solid MoO2 favoured", "125 °C": "self-limited growth, with solid MoO2 favoured; the precursor by itself deposits more if its residues can form Mo2C", "150 to 175 °C": "growth, with solid MoO2 favoured; the deposit rises steeply with a longer dose of Mo(CO)6, to several layers; the precursor by itself deposits more if its residues can form Mo2C", "200 to 325 °C": "unlimited growth, with solid MoC favoured; the precursor by itself deposits more if its residues can form Mo2C", "350 °C": "unlimited growth, with solid C favoured; the precursor by itself deposits more if its residues can form Mo2C", "375 °C": "the equations couldn't be integrated", "400 to 425 °C": "unlimited growth, with solid C favoured; the precursor by itself deposits more if its residues can form Mo2C", "450 to 650 °C": "unlimited growth, with solid MoC favoured; the precursor by itself deposits more if its residues can form Mo2C"}, "°C": [100, 150, 200, 250, 300, 350, 400], "Mo in a cycle": [3.1, 5.6, 92, 1600, 12000, 5800, 220], "Mo from the precursor alone, with no sink for its carbon": [0.1, 0.5, 4.0, 0.75, 6.4, 14, 13], "the same if its residues can form solids": [0.15, 5.0, 82, 1300, 3300, 66000, 120000], "Mo from the precursor alone, if its residues can form solids, and its carbon graphite, with no barrier": [0.15, 5.6, 91, 1500, 16000, 120000, 120000], "atoms a nm² in a cycle with longer doses of Mo(CO)6": {"125 °C": {"times as long": [1, 10, 100], "Mo": [3.4, 6.1, 33]}, "150 °C": {"times as long": [1, 10, 100], "Mo": [5.6, 29, 260]}, "175 °C": {"times as long": [1, 10, 100], "Mo": [20, 170, 1600]}}, "still_changing_in_the_last_cycle": "75 °C", "C left in broken ligands by its first dose": [1.5, 5.5, 5.6, 6.8, 9.9, 11, 10]}, "optB88-vdW": {"outcomes": {"50 to 100 °C": "self-limited growth, with solid MoO2 favoured", "125 °C": "self-limited growth, with solid MoO2 favoured; the precursor by itself deposits more if its residues can form MoO2", "150 °C": "growth, with solid MoO2 favoured; the deposit rises steeply with a longer dose of Mo(CO)6, to several layers; the precursor by itself deposits more if its residues can form Mo2C", "175 to 225 °C": "unlimited growth, with solid MoO2 favoured; the precursor by itself deposits more if its residues can form Mo2C", "250 °C": "unlimited growth, with solid Mo2C favoured; the precursor by itself deposits more if its residues can form Mo2C", "275 to 325 °C": "unlimited growth, with solid MoC favoured; the precursor by itself deposits more if its residues can form Mo2C", "350 to 450 °C": "unlimited growth, with solid C favoured; the precursor by itself deposits more if its residues can form Mo2C", "475 to 600 °C": "unlimited growth, with solid MoC favoured; the precursor by itself deposits more if its residues can form Mo2C", "625 to 650 °C": "unlimited growth, with solid MoC favoured"}, "°C": [100, 150, 200, 250, 300, 350, 400], "Mo in a cycle": [3.1, 8.9, 190, 3100, 24000, 3900, 1900], "Mo from the precursor alone, with no sink for its carbon": [0.16, 1.1, 2.0, 41, 160, 100, 57], "the same if its residues can form solids": [0.42, 8.8, 190, 3000, 28000, 120000, 120000], "Mo from the precursor alone, if its residues can form solids, and its carbon graphite, with no barrier": [0.42, 8.8, 190, 3000, 28000, 120000, 120000], "atoms a nm² in a cycle with longer doses of Mo(CO)6": {"125 °C": {"times as long": [1, 10, 100], "Mo": [3.8, 10, 75]}, "150 °C": {"times as long": [1, 10, 100], "Mo": [8.9, 61, 580]}}, "C left in broken ligands by its first dose": [2.3, 5.3, 5.3, 5.4, 5.5, 5.3, 5.1]}, "RPBE": {"outcomes": {"50 °C": "no growth of Mo, with solid Mo4O11 favoured", "75 to 150 °C": "self-limited growth, with solid Mo4O11 favoured", "175 to 200 °C": "growth, with solid Mo4O11 favoured; the deposit rises steeply with a longer dose of Mo(CO)6, to several layers", "225 to 250 °C": "unlimited growth, with solid Mo4O11 favoured", "275 to 650 °C": "unlimited growth, with solid Mo2C favoured"}, "°C": [100, 150, 200, 250, 300, 350, 400], "Mo in a cycle": [2.9, 3.1, 9.2, 300, 6300, 27000, 70000], "Mo from the precursor alone, with no sink for its carbon": [0, 0.0063, 0.07, 0.17, 1.1, 5.0, 22], "the same if its residues can form solids": [0, 0.01, 0.11, 0.48, 0.17, 0.1, 0.28], "Mo from the precursor alone, if its residues can form solids, and its carbon graphite, with no barrier": [0, 0.011, 0.12, 0.31, 0.15, 0.098, 0.3], "atoms a nm² in a cycle with longer doses of Mo(CO)6": {"175 °C": {"times as long": [1, 10, 100], "Mo": [4.0, 13, 100]}, "200 °C": {"times as long": [1, 10, 100], "Mo": [9.2, 66, 640]}}, "where_the_layer_swings_from_cycle_to_cycle_so_that_the_last_ones'_mean_is_given": "325 °C", "C left in broken ligands by its first dose": [0.63, 4.9, 4.9, 4.9, 4.9, 4.8, 4.8], "at_50_°C_where_the_cycles_give_no_growth": {"left_on_each_nm2": {"O*": 24, "H*": 5.7, "Mo(CO)3*": 3.0, "Mo*": 0.081}, "most_limiting_step": "Mo(CO)3* → Mo(CO)2* + CO*, in the dose and purge of H2. Its barrier on the bare face is 0.96 eV. Made ten times faster both ways, it raises the growth a few cycles later from 7.3e-05 to 0.002, the most of 8 tried that pile up no residue. Over the last 20 of 200 more cycles the mean growth is 0.002 with that haste, and 7.3e-05 without."}}, "rev-vdW-DF2, if every adsorbate crowds every other": {"50 to 75 °C": "no growth of Mo, with solid C favoured", "100 to 425 °C": "no growth of Mo, with solid C favoured; the precursor by itself deposits more if its residues can form Mo2C", "450 to 550 °C": "no growth of Mo, with solid MoO2 favoured; the precursor by itself deposits more if its residues can form Mo2C", "575 °C": "unlimited growth, with solid MoC favoured; the precursor by itself deposits more if its residues can form Mo2C", "600 to 650 °C": "unlimited growth, with solid MoC favoured"}}, "one_simulated_cycle": {"about": "Cycle 100 of rev-vdW-DF2's simulation at 100 °C, on each nm². Only the largest amounts are given.", "doses": [{"dose": "Mo(CO)6", "gases_given_off_less_taken_up": {"CO2(g)": 14, "CO(g)": 4.7, "Mo(CO)6(g)": -3.2, "H2(g)": 0.54}, "left_after_its_purge": {"CO2*": 5.6, "MoO3*": 2.2, "MoO2*": 1.9, "H*": 1.4, "O*": 1.3, "CO*": 1.1}}, {"dose": "O2", "gases_given_off_less_taken_up": {"O2(g)": -7.2, "CO2(g)": 0.41, "H2(g)": 0.34}, "left_after_its_purge": {"O*": 12, "CO2*": 6.8, "MoO3*": 3.7, "H*": 0.78, "MoO2*": 0.34, "Mo*": 0.058}}, {"dose": "H2", "gases_given_off_less_taken_up": {"H2(g)": -0.87, "CO2(g)": 0.0095}, "left_after_its_purge": {"O*": 12, "CO2*": 6.8, "MoO3*": 3.7, "H*": 2.5, "MoO2*": 0.34, "Mo*": 0.058}}]}, "simulated_window_up_to_400_°C": {"rev-vdW-DF2": "none", "r²SCAN+rVV10": "none", "optB88-vdW": "none", "RPBE": "none", "agreement": "No functional has one.", "rev-vdW-DF2, if every adsorbate crowds every other": "none", "self-limited growth, without the window's other conditions": {"rev-vdW-DF2": "50 to 100 °C", "r²SCAN+rVV10": "50 to 125 °C", "optB88-vdW": "50 to 125 °C", "RPBE": "75 to 150 °C"}}}